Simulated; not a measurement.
{"formula": "RbGdBeTe3", "space_group": "Cmcm", "property": "magnetic ground state among collinear orders", "method": {"name": "r²SCAN+rVV10", "program": "dft", "known_error": "On compounds whose moments are Gd's in our tests, it told rightly whether a magnet has a net moment or is an antiferromagnet in 74 of 88, and gave a net moment to 14 of the 68 antiferromagnets. Its competing phases and elements may have used any of our builds. Put on one zero, their energies agreed within 0.13 meV per atom in nine of ten, but about one magnetic run in fifty ended in another state."}, "notes": ["The moments are spins alone, and a site's is that within a sphere whose radius is about 0.4 of its atom's shortest bond.", "The values with spin–orbit coupling rest on a further run, with no atom moved and the spins started along c. All the others leave it out.", "The gap in r²SCAN+rVV10 is typically 20 to 30% too narrow, by our tests.", "With spin–orbit coupling a gap in r²SCAN+rVV10 is usually too narrow, so it needn't be nearer the real one than the gap without."], "caution": "Some of these results are doubtful; see the notes after them.", "values": {"magnetic_order": "antiferromagnetic", "kind_of_order_is_decided_in_this_method": true, "net_moment_μB_per_formula_unit": 0.0, "site_moments_μB": {"Gd": [7.01, -7.01]}, "with_spin_orbit": {"sizes_of_spin_moments_μB": {"Gd": 6.99}}, "without_it_on_the_same_k_points": {"sizes_of_spin_moments_μB": {"Gd": 7.01}}, "list_of_orders": [{"order": "the ground state's order (spins opposed in all of the Gd–Gd pairs at 4.31 Å, all at 5.82 Å and half at 8.25 Å)", "energy_meV_per_magnetic_atom": -3.1}, {"order": "spins opposed in none of the Gd–Gd pairs at 4.31 Å, all at 5.82 Å and none at 8.25 Å", "energy_meV_per_magnetic_atom": -2.2}, {"order": "spins opposed in none of the Gd–Gd pairs at 4.31 Å, all at 5.82 Å and all at 8.25 Å", "energy_meV_per_magnetic_atom": -2.2}, {"order": "spins opposed in all of the Gd–Gd pairs at 4.31 Å, half at 5.82 Å and half at 8.25 Å", "energy_meV_per_magnetic_atom": -1.8}, {"order": "parallel spins", "energy_meV_per_magnetic_atom": 0}]}, "structure": {"cell": {"a": 4.308, "b": 15.932, "c": 11.641}, "sites": [["Rb", "4c", 0, 0.2592, 0.25], ["Gd", "4a", 0, 0, 0], ["Be", "4c", 0, 0.5406, 0.25], ["Te", "4c", 0, 0.9433, 0.25], ["Te", "8f", 0, 0.3732, 0.5741]], "relaxed_in": "r²SCAN+rVV10", "starting_structure": "a calculated one from the Open Quantum Materials Database"}, "ground_state": {"method": "r²SCAN+rVV10", "program": "dft", "energy_above_hull_meV_per_atom": 44}, "notes_on_the_results": {"notes": ["By their coarse meshes of k-points, the list's energies can be several meV off.", "Spins are opposed in all of the Gd–Gd pairs at 4.31 Å and in all at 5.82 Å. The spins form alternating (112) layers, 3.4 Å apart. The pairs that Te bridges at over 140° are Gd–Te–Gd at 5.82 Å (146°), all opposed.", "This is the lowest state found from nine collinear starts. The list's distances and energies, per Gd, are from rougher runs with fewer k-points, on the structure relaxed from parallel spins. With the full k-points, and relaxed only where that promised a gain, this state lies 2.3 meV per Gd below parallel spins. Relaxing this order promised next to no gain, so its structure is the one to which the parallel start relaxed. The list leaves out further states, from −1.0 up.", "The ground state's band edges weren't searched for again with spin–orbit coupling, so its gap with that may be too wide."]}}